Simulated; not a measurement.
{"step": "Al(Me-amd)Cl* → AlCl* + Me-amd*", "abbreviations": {"Me-amd": "N,N'-dimethylacetamidinate, C4H9N2"}, "face": "RuAl(100)", "about": "Part of a network of reactions for the thermal atomic layer deposition of RuAl on itself. The slab was cut from the crystal at rev-vdW-DF2's lattice (a = 2.993 Å), and is 8.8 Å thick, with its lowest 57% of atoms held and Al outermost. In rev-vdW-DF2 it had the lowest surface energy of 8 endings of 5 low-index faces that aren't polar, each in its smallest cell, at chemical potentials midway between those of the film's equilibria with its two neighbouring solids. In rev-vdW-DF2's tests of this slab with Cl, CO and an adatom, a finer k-mesh than the energies' moved an energy of adsorption by up to 0.02 eV (0.9%), a wider cell (where the site was the same) by 0.02 eV (0.9%), and more held layers by 0.02 eV (1.2%), where the percentages are of those energies' mean size.", "method": "Plane-wave PAW DFT in our DFT code. rev-vdW-DF2 made the structures and vibrations, from starts that learned potentials proposed, and r²SCAN+rVV10, optB88-vdW and RPBE are single points on those structures. optB88-vdW is close kin to rev-vdW-DF2, so their agreement shows little, and RPBE has no dispersion, so it binds large fragments too weakly. A star marks what is adsorbed. Each fragment is alone in its cell on a clean face, where a film that grows is crowded and rough. Energies are electronic, with no zero-point energy unless they say so. The slab is Al48Ru36, with its lowest 48 atoms held, in a cell of 1.07 nm² by 27.5 Å, with a dipole correction. Its k-mesh is 2×2 shifted for structures and 3×3 for energies, which are extrapolated from a Gaussian smearing of 0.2 eV. Each energy had a search for lower electronic states. rev-vdW-DF2's also tested for a magnet, and the other methods have spin only where it found one. Wavenumbers are with the slab held still, so by the reduced mass the stretch of a bond to one of its atoms is too low, by up to about half where that atom is much the lighter. Reactants and products are each at their lowest found, and apart, from runs that aren't among those timed here. Atoms count as bonded within 1.22 times the sum of their covalent radii plus 0.1 Å, and hollows of different stacking aren't told apart.", "search": "The learned potential PET-MAD began 32 scans, and refined the lowest, which it also tried at 24 other places. Another learned potential climbed from 32 copies of the lowest tops. DFT tried 2 of the lowest paths, and a lower one may exist. Moves between sites and conformers are taken to be faster than the step. One calculator jumped between all these structures, which is the likely cause of any warning on its trajectory's energy.", "known_errors": ["Against 15 barriers of small molecules on Ru, Rh, Ir and NiAl, derived from measurements (three are those of functionals that match molecular beams, one of them RPBE), the mean absolute error was 0.41 eV (46% of the mean size) in rev-vdW-DF2, 0.50 (55%) in r²SCAN+rVV10, 0.35 (39%) in optB88-vdW and 0.16 (18%) in RPBE. On average rev-vdW-DF2 put the 7 from the gas 0.56 eV (77%) too low, the 5 splittings on the surface 0.29 eV (31%) too low and the 3 recombinations 0.28 eV (22%) too high. In rev-vdW-DF2, 29 differences between them of over 0.2 eV (0.87 on average) were 58% off, and 86% had the right sign. So rev-vdW-DF2 missed our pass mark (0.2 eV and 25%, with differences under 50% off and 85% right in sign). RPBE met it. Trends between faces are barely tested. No measured case had a halogen, a precursor or a large ligand, or was on Mo or a silicide.", "In all 26 whole reactions that were checked against tabulated enthalpies (of metal halides, carbonyls and RuO₄), all four methods put the way from the gaseous precursor to the film too far uphill, by a mean 1.6 to 1.9 eV a molecule (47% to 57% of the mean size). Their spread doesn't show this error, and how it's shared among the steps is unknown.", "A random 162 steps were searched again on PET-MAD alone, about three times as hard and from another seed. In rev-vdW-DF2 its top was over 0.1 eV lower (about 14% of a typical barrier) in 24, and that much higher in 11. Only 10 of the lower ones were converged saddles that lead to the products, and those were at most 0.5 eV lower.", "As a test of the program alone, VASP made r²SCAN+rVV10 single points on the same structures for 1099 steps of smaller fragments without spin. Its barriers differed from our DFT code's by a mean 0.004 eV (0.6% of their mean size), and by at most 0.03."], "outcome": "The top is a saddle that was converged on DFT's forces, with a negative curvature along its mode. DFT relaxations from its two sides gave the structures before and after it. Those could stop at 0.05 eV/Å, so either may be a shelf and no true minimum.", "top_above_the_reactants_eV": {"r²SCAN+rVV10": 0.57, "optB88-vdW": 0.57, "RPBE": 0.31}, "reaction_energy_eV": {"rev-vdW-DF2": 0.17, "r²SCAN+rVV10": 0.24, "optB88-vdW": 0.25, "RPBE": -0.13, "range": "0.38 eV, 192% of their mean size (0.08 eV without RPBE)", "signs": "differ, but only by RPBE's"}, "rates": {"about": "By transition-state theory, at kT/h over the highest in free energy of the top and the two sides, with no tunnelling, diffusion or count of equivalent paths. Where two fragments meet, a constant is per site, and is to be multiplied by both coverages. The adsorbate's atoms vibrate harmonically on a rigid slab, with imaginary modes and those under 50 cm⁻¹ raised to that, which understates the entropy of what is loosely bound.", "°C": [200, 300, 400], "forward": {"rev-vdW-DF2_zero_point_change_to_the_top_eV": 0.01, "rev-vdW-DF2_prefactor_over_the_top_at_300_°C_per_s": "1.4e+14", "log10_rate_constant_per_s": {"rev-vdW-DF2": [8.7, 9.7, 10.4], "r²SCAN+rVV10": [7.9, 9.1, 9.9], "optB88-vdW": [8.0, 9.1, 9.9], "RPBE": [10.7, 11.4, 11.8], "range": [2.8, 2.3, 1.9], "range_without_RPBE": [0.8, 0.6, 0.5]}}, "backward": {"rev-vdW-DF2_zero_point_change_to_the_top_eV": 0.0, "rev-vdW-DF2_prefactor_over_the_top_at_300_°C_per_s": "2.6e+12", "log10_rate_constant_per_s": {"rev-vdW-DF2": [8.9, 9.5, 9.9], "r²SCAN+rVV10": [8.9, 9.5, 10.0], "optB88-vdW": [9.1, 9.7, 10.1], "RPBE": [7.7, 8.5, 9.1], "range": [1.4, 1.2, 1.0], "range_without_RPBE": [0.2, 0.2, 0.2]}}}, "in_rev-vdW-DF2": {"apart": {"Al(Me-amd)Cl*": "Al to 3 Al; N to 1 Al (×2); C to 1 Al", "AlCl*": "Al to 2 Al; Cl to 1 Al", "Me-amd*": "N to 1 Al (×2)"}, "along_the_path": {"before": {"eV_against_the_top_on_the_structures_mesh": -0.17, "parting_Al1–N12_Å": 2.08, "bonded": "Al to 2 Al; N to 1 Al (×2)"}, "top": {"eV_against_the_top_on_the_structures_mesh": 0.0, "parting_Al1–N12_Å": 2.79, "bonded": "Al to 2 Al; N to 1 Al (×2)"}, "after": {"eV_against_the_top_on_the_structures_mesh": -0.03, "parting_Al1–N12_Å": 3.4, "bonded": "Al to 2 Al; N to 1 Al (×2)"}}, "at_the_top": {"bonds_to_the_slab_Å": {"Al1–Al(s)": [2.65, 2.76], "N6–Al(s)": [1.98], "N12–Al(s)": [1.99]}, "own_bonds_Å": {"C2–N6": 1.47, "N6–C7": 1.34, "C7–C8": 1.5, "C7–N12": 1.35, "N12–C13": 1.47, "Al1–Cl17": 2.19}, "bader_charge_e": -1.34, "bader_charges_e": {"Al1": 0.49, "C2": 0.32, "N6": -1.36, "C7": 0.97, "C8": 0.01, "N12": -1.37, "C13": 0.31, "Cl17": -0.84}, "work_function_eV": {"clean": 3.36, "with_it": 3.63}, "largest_move_of_a_slab_atom_Å": 0.2, "wavenumbers_cm-1": "77i 37 48 69 83 102 109 125 141 147 206 212 231 241 251 301 354 424 438 520 550 614 816 958 1001 1026 1081 1089 1106 1131 1138 1339 1358 1371 1404 1412 1429 1438 1441 1447 1460 1486 2898 2900 2949 2955 2964 2993 2994 3023 3053", "structure_Å": "Al1 0.00 0.00 2.35; C2 -3.85 -0.50 2.94; H3 -3.43 -0.63 3.95; H4 -3.83 -1.48 2.44; H5 -4.90 -0.18 3.01; N6 -3.03 0.42 2.14; C7 -2.57 1.52 2.75; C8 -3.10 1.92 4.10; H9 -3.09 3.01 4.21; H10 -4.13 1.57 4.24; H11 -2.48 1.50 4.91; N12 -1.61 2.27 2.16; C13 -0.99 3.33 2.96; H14 -0.05 3.62 2.48; H15 -1.62 4.24 3.03; H16 -0.75 2.99 3.98; Cl17 -0.19 -0.05 4.53; Al(s) 1.10 0.89 0.11; Al(s) -0.55 -1.53 0.12; Al(s) -3.01 0.13 0.18; Al(s) -1.42 2.50 0.18"}}, "run_times": ["a search for a fragment's poses with the learned potential PET-MAD (101 atoms): 667 s on 16 vCPUs (AMD EPYC).", "a search for a step's saddles with the learned potential PET-MAD (101 atoms): 1,432 s on 16 vCPUs (AMD EPYC).", "rev-vdW-DF2 search for a saddle and its ends in our DFT code, with the learned potential PET-MAD choosing the steps, 2 runs (101 atoms): 315 to 377 s each on 16 vCPUs (AMD EPYC).", "rev-vdW-DF2 relaxation of a slab in our DFT code (84 atoms): 28 s on 16 vCPUs (AMD EPYC).", "rev-vdW-DF2 single point on a slab in our DFT code, with a search for lower electronic states, 3 runs (84 to 101 atoms): 16 to 246 s each on 16 vCPUs (AMD EPYC).", "r²SCAN+rVV10 single point on a slab in our DFT code, with a search for lower electronic states, 2 runs (84 to 101 atoms): 105 to 670 s each on 16 vCPUs (AMD EPYC, Intel Xeon).", "optB88-vdW single point on a slab in our DFT code, with a search for lower electronic states, 2 runs (84 to 101 atoms): 30 to 49 s each on 16 vCPUs (AMD EPYC).", "RPBE single point on a slab in our DFT code, with a search for lower electronic states, 2 runs (84 to 101 atoms): 25 to 115 s each on 16 vCPUs (AMD EPYC, Intel Xeon).", "searches for saddles and their ends with a learned potential, and not DFT (101 atoms): 36 s on one shared H100.", "rev-vdW-DF2 force constants of an adsorbate by finite differences in our DFT code, 3 runs (101 atoms): 493 to 984 s each on 16 vCPUs (AMD EPYC, Intel Xeon)."]}